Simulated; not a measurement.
{"guest": "F", "face": "Mo(111)", "about": "F on the face and between the atoms under it. That bears on whether it gathers at the face of a growing film of Mo, or is buried in it. The face was cut from the crystal with a = 3.15 Å.", "coverage": "3 F atoms in the cell, or 5.8 on each nm². One goes under the face while the others stay on their sites.", "method": "Plane-wave PAW DFT in VASP 6.6.1, with its usual datasets at 450 eV. rev-vdW-DF2 made the structures, from the proposals of the learned potential PET-MAD. RPBE, BEEF-vdW and r²SCAN+rVV10 are single points on those, with all lengths scaled to each one's own lattice. The face is an ideal one, in a small cell with no other defect, and energies are electronic unless they say otherwise. The slab is Mo36, 9.7 Å thick with its lowest 9 atoms held, in a cell of 0.52 nm² by 23.5 Å. Its k-mesh is 3×3 for structures and 5×5 for energies, which are extrapolated from a Gaussian smearing of 0.2 eV, and have a dipole correction. The slab's runs have no spin, and each state was tested for a magnet from one start in rev-vdW-DF2. As the clean slab relaxed, an atom moved by 0.34 Å from the ideal cut. Against rev-vdW-DF2's, lengths are +0.9% in RPBE, +0.6% in BEEF-vdW, +0.0% in r²SCAN+rVV10. A depth is measured from the surface that a ball of radius 4 Å traces as it rolls over the film's nuclei. An atom is on the face where that is negative, shallow down to 2.15 Å, and deep from there to 4.3 Å.", "search": "PET-MAD relaxed 64 layers on the lone atom's sites, and DFT 2 of them. The layer is the lowest whose atoms all stay apart and on the face. The atom that goes under is PET-MAD's most weakly bound, among those whose removal moves no other by over 0.9 Å, if there are any. PET-MAD relaxed 372 starts of that atom, on the face and under it, and found 42 minima that leave the other atoms on their sites. DFT relaxed the lowest few of each zone, and also started in up to three shallow holes where PET-MAD has no minimum. A zone's state is the lowest that ended there. Any structure in which whole planes of the film had slid was set aside, even if lower, since these values are for the unfaulted film. PET-MAD then tried 96 bands between near minima, and 48 pushes of the atom. A top is the highest saddle that DFT converged on the lowest route that was found between two states, and was followed down on both sides. A route may begin at any site on the face whose depth is less than −0.8 Å, since moves along the face are taken to be easier. A lower state or route may exist, and a hop this near the face needn't have the bulk's barrier. Last, as a test, each buried state with a film atom over 0.6 Å off its clean site was shaken at random, by about 0.08 Å an atom, and relaxed again. One such shake can miss an unstable state.", "known_errors": ["Our check against measurements, mostly quoted ones, had only lone atoms in pure metals, with no halogen and only two on a lattice site. It added the interstitials' zero-point energies. For the deepest H's energy against the enthalpy of solution in the bulk, in 14 cases (H), rev-vdW-DF2 was off by a mean 0.11 eV (24% of their mean size), and by 21% in the changes between them, which met our mark. The first figure is 42% in RPBE, 52% in BEEF-vdW and 23% in r²SCAN+rVV10. For the face's state against the deepest, beside the enthalpy of segregation, in 15 cases (C, S, Si and H), rev-vdW-DF2 was off by a mean 0.29 eV (23% of their mean size), and by 56% in the changes between them, which missed our mark. The first figure is 25% in RPBE, 25% in BEEF-vdW and 30% in r²SCAN+rVV10. Those on a lattice site were off by 0.70 eV (50%) and 0.75 eV (79%), against measurements that we had marked beforehand as weak.", "For the barriers against measured ones, most of which are of diffusion in the bulk and were set beside the inner hop's, in 15 cases (C, H, N and O), rev-vdW-DF2 was off by a mean 0.24 eV (18% of their mean size), and by 34% in the changes between them, which missed our mark. The first figure is 17% in RPBE, 19% in BEEF-vdW and 19% in r²SCAN+rVV10.", "In random samples, the differences between a case's states and tops moved by a mean 0.01 eV (1% of their mean size) and at most 0.10 eV, in 174 cases, with two more k-points each way in rev-vdW-DF2. Lone atoms' formation energies then moved by a mean 0.01 eV (1% of their mean size) and at most 0.14 eV, in 171 cases. The Bader charges' grid wasn't tested.", "Our DFT code, a second code with its own datasets, differed on the energies between states and tops by a mean 0.02 eV (1% of their mean size) and at most 0.14 eV, in 122 cases, and in r²SCAN+rVV10 by a mean 0.02 eV (1% of their mean size) and at most 0.15 eV, in 122 cases. It didn't repeat the formation energies.", "On lattice sites, a larger slab moved those differences in rev-vdW-DF2 by a mean 0.11 eV (13% of their mean size) and at most 0.53 eV, in 18 cases, and the formation energies by a mean 0.09 eV (5% of their mean size) and at most 0.59 eV, in 20 cases.", "Between the atoms, a larger slab moved those differences in rev-vdW-DF2 by a mean 0.08 eV (4% of their mean size) and at most 0.37 eV, in 9 cases, and the formation energies by a mean 0.05 eV (4% of their mean size) and at most 0.20 eV, in 9 cases.", "With three times the starts, on the same potential, 1 of 119 states and 1 of 15 tops were new or over 0.05 eV lower."], "states": {"on the face": {"mean_formation_energy_eV": {"from": "HF less ½ H2, in the gas", "rev-vdW-DF2": -1.58, "RPBE": -1.32, "BEEF-vdW": -1.56, "r²SCAN+rVV10": -1.78, "range": "0.46 eV, 29% of their mean size", "signs": "agree"}, "in_rev-vdW-DF2": {"depth_Å": -1.91, "height_over_the_clean_face's_outermost_atoms_Å": 1.36, "nearest_neighbours_Å": {"Mo": [2.09, 2.2]}, "nearest_other_guest_Å": 4.45, "bader_charge_e": -0.71, "largest_move_of_a_film_atom_Å": 0.09, "strain_energy_of_the_film_without_its_guests_on_the_structures_mesh_eV": 0.25, "wavenumbers_cm-1": "102 195 396", "it_and_its_neighbours_Å": "F 0.00 0.00 1.36; Mo 1.64 -0.01 0.06; Mo -0.87 -0.01 -0.66; F 0.00 -4.45 1.36; F 0.00 4.45 1.36"}}, "shallow": {"energy_over_that_on_the_face_eV": {"rev-vdW-DF2": 5.32, "RPBE": 5.62, "BEEF-vdW": 5.49, "r²SCAN+rVV10": 5.57, "range": "0.30 eV, 5% of their mean size", "signs": "agree"}, "in_rev-vdW-DF2": {"depth_Å": 1.56, "height_over_the_clean_face's_outermost_atoms_Å": -1.61, "nearest_neighbours_Å": {"Mo": [2.07, 2.08, 2.18, 2.25, 2.42]}, "nearest_other_guest_Å": 3.87, "bader_charge_e": -0.79, "largest_move_of_a_film_atom_Å": 1.22, "strain_energy_of_the_film_without_its_guests_on_the_structures_mesh_eV": 3.57, "wavenumbers_cm-1": "162 346 525", "it_and_its_neighbours_Å": "F 0.00 0.00 -1.61; Mo 0.26 -0.22 0.43; Mo 0.50 -0.68 -3.51; Mo -0.95 1.79 -2.41; Mo -2.18 -0.50 -1.36; Mo 1.74 1.67 -1.40; F 1.71 -0.42 1.84; F -2.73 1.98 1.40"}}, "deep": {"energy_over_that_on_the_face_eV": {"rev-vdW-DF2": 5.38, "RPBE": 5.6, "BEEF-vdW": 5.5, "r²SCAN+rVV10": 5.52, "range": "0.22 eV, 4% of their mean size", "signs": "agree"}, "in_rev-vdW-DF2": {"depth_Å": 3.21, "height_over_the_clean_face's_outermost_atoms_Å": -3.66, "nearest_neighbours_Å": {"Mo": [2.04, 2.05, 2.05, 2.06]}, "nearest_other_guest_Å": 5.86, "bader_charge_e": -0.81, "largest_move_of_a_film_atom_Å": 0.45, "strain_energy_of_the_film_without_its_guests_on_the_structures_mesh_eV": 2.29, "wavenumbers_cm-1": "345 513 538", "it_and_its_neighbours_Å": "F 0.00 0.00 -3.66; Mo 1.86 0.56 -4.29; Mo -1.09 0.61 -2.04; Mo 0.40 -1.97 -3.21; Mo -1.05 0.60 -5.32; F -2.71 0.36 1.53; F 1.22 2.92 1.50"}}}, "barriers": {"rates": "By transition-state theory for one atom, at kT/h over the highest in free energy of the top and the two states, with no tunnelling or count of equivalent paths. Only that atom vibrates, harmonically and as in rev-vdW-DF2, with modes under 50 cm⁻¹ raised to that. At a top it has the two modes across its own motion.", "°C": [200, 300, 400], "from the face to the shallow state": {"route": "PET-MAD's route has 5 saddles, of which DFT tried the highest 1. DFT tried the tops of 3 routes.", "inward": {"barrier_eV": {"rev-vdW-DF2": 5.57, "RPBE": 5.84, "BEEF-vdW": 5.7, "r²SCAN+rVV10": 5.93, "range": "0.36 eV, 6% of their mean size"}, "rev-vdW-DF2_zero_point_change_to_the_top_eV": 0.0, "rev-vdW-DF2_prefactor_at_300_°C_per_s": "2.1e+12", "log10_rate_constant_per_s": {"rev-vdW-DF2": [-47.0, -36.7, -29.4], "RPBE": [-50.0, -39.1, -31.5], "BEEF-vdW": [-48.5, -37.8, -30.4], "r²SCAN+rVV10": [-50.9, -39.8, -32.1], "range": [3.9, 3.1, 2.7]}}, "outward": {"barrier_eV": {"rev-vdW-DF2": 0.25, "RPBE": 0.23, "BEEF-vdW": 0.21, "r²SCAN+rVV10": 0.36, "range": "0.15 eV, 57% of their mean size"}, "rev-vdW-DF2_zero_point_change_to_the_top_eV": -0.02, "rev-vdW-DF2_prefactor_at_300_°C_per_s": "5.4e+12", "log10_rate_constant_per_s": {"rev-vdW-DF2": [10.2, 10.7, 11.0], "RPBE": [10.5, 10.9, 11.2], "BEEF-vdW": [10.7, 11.1, 11.3], "r²SCAN+rVV10": [9.1, 9.7, 10.2], "range": [1.6, 1.4, 1.1]}}, "top_in_rev-vdW-DF2": {"depth_Å": 1.35, "height_over_the_clean_face's_outermost_atoms_Å": -1.42, "nearest_neighbours_Å": {"Mo": [2.03, 2.11, 2.22]}, "nearest_other_guest_Å": 3.76, "bader_charge_e": -0.8, "largest_move_of_a_film_atom_Å": 1.3, "strain_energy_of_the_film_without_its_guests_on_the_structures_mesh_eV": 3.52, "wavenumbers_cm-1": "239 481", "it_and_its_neighbours_Å": "F 0.00 0.00 -1.42; Mo 0.24 0.54 0.53; Mo 0.36 0.28 -3.48; Mo -2.20 0.25 -1.36; F 1.74 0.43 1.88; F -2.76 2.78 1.32"}, "minima_on_its_two_sides_in_rev-vdW-DF2": {"outer": {"is": "shallow", "depth_Å": 1.25, "eV_against_the_top_on_the_structures_mesh": -0.07}, "inner": {"is": "shallow", "depth_Å": 1.57, "eV_against_the_top_on_the_structures_mesh": -0.23}}}, "from the shallow state to the deep state": {"route": "PET-MAD's route has 7 saddles, of which DFT tried the highest 4. DFT tried the tops of 2 routes.", "inward": {"barrier_eV": {"rev-vdW-DF2": 0.39, "RPBE": 0.28, "BEEF-vdW": 0.32, "r²SCAN+rVV10": 0.29, "range": "0.11 eV, 34% of their mean size"}, "rev-vdW-DF2_zero_point_change_to_the_top_eV": 0.0, "rev-vdW-DF2_prefactor_at_300_°C_per_s": "3.5e+12", "log10_rate_constant_per_s": {"rev-vdW-DF2": [8.4, 9.2, 9.7], "RPBE": [9.5, 10.1, 10.4], "BEEF-vdW": [9.1, 9.7, 10.1], "r²SCAN+rVV10": [9.4, 10.0, 10.4], "range": [1.1, 0.9, 0.7]}}, "outward": {"barrier_eV": {"rev-vdW-DF2": 0.32, "RPBE": 0.3, "BEEF-vdW": 0.32, "r²SCAN+rVV10": 0.34, "range": "0.04 eV, 13% of their mean size"}, "rev-vdW-DF2_zero_point_change_to_the_top_eV": -0.02, "rev-vdW-DF2_prefactor_at_300_°C_per_s": "7.7e+12", "log10_rate_constant_per_s": {"rev-vdW-DF2": [9.7, 10.3, 10.7], "RPBE": [9.9, 10.4, 10.8], "BEEF-vdW": [9.7, 10.3, 10.7], "r²SCAN+rVV10": [9.4, 10.1, 10.5], "range": [0.5, 0.3, 0.3]}}, "top_in_rev-vdW-DF2": {"depth_Å": 2.53, "height_over_the_clean_face's_outermost_atoms_Å": -3.15, "nearest_neighbours_Å": {"Mo": [2.0, 2.01, 2.09, 2.33]}, "nearest_other_guest_Å": 5.46, "bader_charge_e": -0.82, "largest_move_of_a_film_atom_Å": 0.5, "strain_energy_of_the_film_without_its_guests_on_the_structures_mesh_eV": 2.42, "wavenumbers_cm-1": "378 624", "it_and_its_neighbours_Å": "F 0.00 0.00 -3.15; Mo -1.64 -0.47 -2.09; Mo 1.47 -0.45 -4.43; Mo -0.11 2.08 -3.31; Mo 1.28 -0.42 -1.25; F 0.73 -2.83 1.47; F -3.17 -0.25 1.51"}, "minima_on_its_two_sides_in_rev-vdW-DF2": {"outer": {"is": "shallow", "depth_Å": 2.0, "eV_against_the_top_on_the_structures_mesh": -0.33}, "inner": {"is": "deep", "depth_Å": 3.2, "eV_against_the_top_on_the_structures_mesh": -0.31}}}}, "doubts": ["Some of these results are doubtful; see the notes after them."], "notes_on_the_results": {"doubts": ["The state on the face isn't the lowest that was found. A structure with a further guest on another site lies 0.16 eV lower, in rev-vdW-DF2 on the structures' mesh, and such structures weren't sought for themselves.", "The top before the shallow state may be too high, as another route couldn't be settled in DFT. Its proposed saddle didn't converge."]}, "run_times": ["rev-vdW-DF2 single points on a crystal at several volumes in VASP (1 atoms): 353 s on 16 vCPUs (AMD EPYC).", "RPBE single points on a crystal at several volumes in VASP (1 atoms): 25 s on 16 vCPUs (AMD EPYC).", "BEEF-vdW single points on a crystal at several volumes in VASP (1 atoms): 420 s on 16 vCPUs (AMD EPYC).", "r²SCAN+rVV10 single points on a crystal at several volumes in VASP (1 atoms): 94 s on 16 vCPUs (AMD EPYC).", "a search with the learned potential PET-MAD, 9 runs (36 to 39 atoms): 16 to 3,354 s each on 16 vCPUs (AMD EPYC, Intel Xeon).", "rev-vdW-DF2 relaxation of a slab in VASP, with the learned potential PET-MAD choosing the steps, 21 runs (36 to 39 atoms): 427 to 2,818 s each on 16 vCPUs (AMD EPYC, Intel Xeon).", "rev-vdW-DF2 single point on a slab in VASP, with Bader's charges by critic2, 10 runs (36 to 39 atoms): 460 to 1,047 s each on 16 vCPUs (AMD EPYC, Intel Xeon).", "RPBE, BEEF-vdW and r²SCAN+rVV10 single points on a slab in VASP, 6 runs (36 to 39 atoms): 1,402 to 4,897 s each on 16 vCPUs (AMD EPYC, Intel Xeon).", "rev-vdW-DF2 test for spin in VASP (36 atoms): 1,509 s on 16 vCPUs (AMD EPYC).", "rev-vdW-DF2 test for spin, force constants of a guest, and single point without it in VASP, 5 runs (39 atoms): 1,311 to 1,904 s each on 16 vCPUs (AMD EPYC, Intel Xeon).", "rev-vdW-DF2 search for a saddle in VASP, with the learned potential PET-MAD choosing the steps, 9 runs (39 atoms): 982 to 2,064 s each on 16 vCPUs (AMD EPYC, Intel Xeon).", "rev-vdW-DF2 relaxations from a saddle's two sides in VASP, with the learned potential PET-MAD choosing the steps, 2 runs (39 atoms): 1,627 to 2,250 s each on 16 vCPUs (AMD EPYC).", "rev-vdW-DF2 band between two minima in VASP, with the learned potential PET-MAD choosing the steps (39 atoms): 12,000 s on 32 vCPUs (AMD EPYC).", "rev-vdW-DF2 relaxation of a molecule, and its single points in four functionals, in VASP, 2 runs (2 atoms): 132 to 278 s each on 16 vCPUs (AMD EPYC, Intel Xeon)."]}